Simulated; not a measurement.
{"formula": "CsTaCl2F4", "space_group": "P4_2/mcm", "property": "refractive index and optical absorption", "method": {"name": "r²SCAN by independent particles, moved to HSE06's gap, without excitons, local fields, phonons or spin–orbit coupling", "program": "dft", "known_error": "In our tests on 54 crystals with direct gaps over 1.2 eV, it missed the refractive index measured below the gap by 3% on average, while Abbe numbers were about a quarter too high, and absorption near the edge was often only half the measured."}, "notes": ["The onsets share the error of HSE06's gap. We have no test on such crystals, and in our tests on other compounds of early transition metals HSE06 was usually wider than the measured gap, mostly an edge of absorption, by 0.4 to 1.0 eV.", "The remaining notes are on the crystal's structure and ground state.", "The gap of a halide in r²SCAN is typically 25 to 35% too narrow, by our tests.", "With spin–orbit coupling a gap in r²SCAN is usually too narrow, so it needn't be nearer the real one than the gap without."], "caution": "Some of these results are doubtful; see the notes after them.", "structure": {"cell": {"a": 5.847, "c": 11.959}, "sites": [["Cs", "2b", 0, 0, 0.25], ["Ta", "2c", 0.5, 0.5, 0], ["Cl", "4i", 0.2136, 0.2136, 0], ["F", "8o", 0.3381, 0.3381, 0.3871]], "relaxed_in": "r²SCAN", "starting_structure": "a calculated one, made by putting other elements into a structure from the Materials Project or the Crystallography Open Database and relaxing it with the learned potential PET-OMat"}, "values": {"refractive_index_at_long_wavelengths": 1.57, "electronic_permittivity": 2.46, "refractive_index_at_589_nm": 1.59, "refractive_index_at_589_nm_by_polarisation": {"across c": 1.61, "along c": 1.54}, "birefringence_at_long_wavelengths": 0.061, "birefringence_at_589_nm": 0.07, "abbe_number": 39, "onset_of_direct_absorption_at_1_per_μm_eV": 5.8, "onset_above_band_gap_eV": 0.05, "onset_of_direct_absorption_at_10_per_μm_eV": 5.83, "direct_absorption_at_589_nm_per_μm": 0, "efficiency_of_an_ideal_solar_cell_0.5_μm_thick_by_direct_absorption_percent": 0.0}, "ground_state": {"method": "r²SCAN", "program": "dft", "energy_above_hull_meV_per_atom": 26, "magnetic_order": "none"}, "notes_on_the_results": {"notes": ["Every transition is moved up by 1.02 eV, which makes the least direct gap 5.79 eV, as in HSE06. The band gap in HSE06 is 5.75 eV, and without phonons nothing is absorbed between the two.", "The transition across r²SCAN's least direct gap, at M, is forbidden or nearly so: its Kane energy 2|p|²/m is under 0.01 eV. The first transition at that point whose mean Kane energy is 1 eV or more lies 0.22 eV higher. But absorption is strong just above that gap, so the transition across the least direct gap doesn't describe the edge.", "Some polarisation reaches 1 per μm at 5.79 eV, and at 6.00 eV all of them do, a spread of 0.21 eV. By axis, it is first reached at 5.79 eV across c and 6.00 eV along c.", "Up to 13 eV, the mean ε₂, smoothed by 0.1 eV, has 5 peaks, of which the lowest in energy and the most prominent are 3.9 at 6.2 eV, 2.6 at 8.1 eV, 4.2 at 8.9 eV and 1.9 at 11.0 eV.", "Spin–orbit coupling, which is left out, narrows the least direct gap by 0.09 eV, and may move the onsets by as much."]}, "run_times": {"this_property": ["HSE06 single point with band energies (16 atoms, 16 k-points, bands at 3 k-points): 20 s on 16 vCPUs (Intel Xeon).", "r²SCAN single point with independent-particle optics (16 atoms, 75 k-points, 149 bands, k·p interpolation between the k-points): 73 s on 4 vCPUs (Intel Xeon).", "r²SCAN single point with independent-particle optics (16 atoms, 75 k-points, 1 k-point for the optics, 52 empty bands): 27 s on 4 vCPUs (Intel Xeon).", "Together these used 12 vCPU-minutes."]}}